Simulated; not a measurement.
{"material": "amorphous Ti₀.₇Ta₀.₃O₂.₁₅ on 4H-SiC", "family": "amorphous insulators on GaN and silicon carbide", "design": {"channel": "4H-SiC", "host": "Ti", "guest": "Ta", "share": 0.3, "nitrogen": 0}, "what": "one periodic stack of amorphous Ti₀.₇Ta₀.₃O₂.₁₅ and 4H-SiC(0001), with two interfaces", "formula": "Ta10Ti23C120H24O83Si120", "method": "Quenched from the melt with the learned potential PET-MAD, and partly relaxed in r²SCAN with the channel's inner planes held. The barriers use this stack's line-up, HSE06 edges for the channel, and dielectric-dependent PBE0 edges for the vibrating glass. The channel is two mirrored halves, whose backs are capped with hydrogen and face each other across a gap.", "check_against_measurements": {"summary": "Barriers for holes were compared with 18 photoemission values from three groups, mostly of simple oxides on GaN. A change of insulator within one group's values was 0.63 eV off, against 1.03 eV for predicting no change, but among the metal oxides alone it was hardly better than predicting no change. Barriers for electrons failed the same check (1.6 eV off, no better than no change), and oxynitrides, the interface's own dipole and the other properties are unchecked.", "properties": {"barrier for holes": {"bar": "missed, with an error in a change of 0.63 eV, where 0.5 was allowed and predicting no change gives 1.03", "least_change_taken_as_resolved": "0.65 eV"}}, "failed": {"barrier for electrons": "an error in a change of 1.63 eV, against a bar of 0.50 and 1.60 for predicting no change"}}, "known_limit": "Against 12 measured cases on GaN and SiC, ten of this method's conduction edges were within about 0.8 eV, as often high as low. MgO's was about 3 eV too low, and that of an oxide of Al and Ti 1.5 eV too high. So a change in the barrier for electrons between insulators was no better than predicting none.", "caveats": ["By our own rule, a cell is partly crystallised if its cations' strongest Bragg peak is over half a perfect crystal's. Glassy ones have 0.15 to 0.4 of it, and some lie between.", "The hybrid's gaps of these glasses can miss those of real films by about 2 eV either way. Silica's is 9.9 eV against a measured 8.9 (Afanas'ev and Stesmans, 2000), and MgO's barriers on GaN are 2.3 eV for holes and 0.1 for electrons, against a measured 1.2 and 2.8 (Supardan and colleagues, 2019)."], "quench_ps": 13.8, "partly_crystallised": false, "strongest_bragg_peak_of_the_cations": 0.264, "barriers_ev": {"electrons": -0.371, "holes": 2.111}, "r2scan_gap_at_one_k_point_ev": 1.954, "largest_force_left_ev_angstrom": 0.327, "structure_from_learned_potential": {"lattice_angstrom": [[9.228, 5.328, 0.0], [-9.228, 5.328, 0.0], [0.0, 0.0, 45.849]], "sites_fractional": [["Si", 0.0031, 0.5064, 0.5972], ["Si", 0.1671, 0.8363, 0.5967], ["Si", 0.9998, 0.9993, 0.5982], ["Si", 0.1662, 0.3366, 0.5992], ["Si", 0.3338, 0.6728, 0.5966], ["Si", 0.3338, 0.1676, 0.5985], ["Si", 0.4976, 0.5087, 0.5985], ["Si", 0.6691, 0.8373, 0.5974], ["Si", 0.5025, 0.0045, 0.5979], ["Si", 0.6642, 0.335, 0.5979], ["Si", 0.8339, 0.6708, 0.5979], ["Si", 0.8299, 0.1661, 0.5983], ["C", 0.1683, 0.6716, 0.5827], ["C", 0.3352, 0.0028, 0.5839], ["C", 0.1667, 0.1688, 0.5855], ["C", 0.3298, 0.5025, 0.5839], ["C", 0.5029, 0.8381, 0.5839], ["C", 0.4976, 0.3384, 0.585], ["C", 0.6669, 0.6698, 0.584], ["C", 0.8354, 0.0027, 0.5839], ["C", 0.6668, 0.1696, 0.5835], ["C", 0.8327, 0.5024, 0.5848], ["C", 0.0006, 0.8352, 0.5834], ["C", 0.9987, 0.3343, 0.5853], ["Si", 0.167, 0.6676, 0.5423], ["Si", 0.3339, 0.0006, 0.5429], ["Si", 0.1667, 0.1672, 0.5435], ["Si", 0.3324, 0.4999, 0.543], ["Si", 0.5007, 0.8344, 0.5428], ["Si", 0.4993, 0.3343, 0.5434], ["Si", 0.6666, 0.6671, 0.543], ["Si", 0.8337, 0.0003, 0.5429], ["Si", 0.6667, 0.167, 0.5428], ["Si", 0.833, 0.5004, 0.5432], ["Si", 0.9999, 0.8335, 0.5427], ["Si", 0.9997, 0.3332, 0.5434], ["C", 0.1667, 0.5, 0.5292], ["C", 0.3333, 0.8333, 0.5292], ["C", 0.1667, 1.0, 0.5292], ["C", 0.3333, 0.3333, 0.5292], ["C", 0.5, 0.6667, 0.5292], ["C", 0.5, 0.1667, 0.5292], ["C", 0.6667, 0.5, 0.5292], ["C", 0.8333, 0.8333, 0.5292], ["C", 0.6667, 1.0, 0.5292], ["C", 0.8333, 0.3333, 0.5292], ["C", 0.0, 0.6667, 0.5292], ["C", 0.0, 0.1667, 0.5292], ["Si", 0.1667, 0.5, 0.4879], ["Si", 0.3333, 0.8333, 0.4879], ["Si", 0.1667, 1.0, 0.4879], ["Si", 0.3333, 0.3333, 0.4879], ["Si", 0.5, 0.6667, 0.4879], ["Si", 0.5, 0.1667, 0.4879], ["Si", 0.6667, 0.5, 0.4879], ["Si", 0.8333, 0.8333, 0.4879], ["Si", 0.6667, 1.0, 0.4879], ["Si", 0.8333, 0.3333, 0.4879], ["Si", 0.0, 0.6667, 0.4879], ["Si", 0.0, 0.1667, 0.4879], ["C", 0.1667, 0.6667, 0.4741], ["C", 0.3333, 0.0, 0.4741], ["C", 0.1667, 0.1667, 0.4741], ["C", 0.3333, 0.5, 0.4741], ["C", 0.5, 0.8333, 0.4741], ["C", 0.5, 0.3333, 0.4741], ["C", 0.6667, 0.6667, 0.4741], ["C", 0.8333, 0.0, 0.4741], ["C", 0.6667, 0.1667, 0.4741], ["C", 0.8333, 0.5, 0.4741], ["C", 0.0, 0.8333, 0.4741], ["C", 0.0, 0.3333, 0.4741], ["Si", 0.1667, 0.6667, 0.4329], ["Si", 0.3333, 0.0, 0.4329], ["Si", 0.1667, 0.1667, 0.4329], ["Si", 0.3333, 0.5, 0.4329], ["Si", 0.5, 0.8333, 0.4329], ["Si", 0.5, 0.3333, 0.4329], ["Si", 0.6667, 0.6667, 0.4329], ["Si", 0.8333, 0.0, 0.4329], ["Si", 0.6667, 0.1667, 0.4329], ["Si", 0.8333, 0.5, 0.4329], ["Si", 0.0, 0.8333, 0.4329], ["Si", 0.0, 0.3333, 0.4329], ["C", 1.0, 0.5, 0.4193], ["C", 0.1667, 0.8333, 0.4193], ["C", 0.0, 0.0, 0.4193], ["C", 0.1667, 0.3333, 0.4193], ["C", 0.3333, 0.6667, 0.4193], ["C", 0.3333, 0.1667, 0.4193], ["C", 0.5, 0.5, 0.4193], ["C", 0.6667, 0.8333, 0.4193], ["C", 0.5, 1.0, 0.4193], ["C", 0.6667, 0.3333, 0.4193], ["C", 0.8333, 0.6667, 0.4193], ["C", 0.8333, 0.1667, 0.4193], ["Si", 1.0, 0.5, 0.378], ["Si", 0.1667, 0.8333, 0.378], ["Si", 0.0, 0.0, 0.378], ["Si", 0.1667, 0.3333, 0.378], ["Si", 0.3333, 0.6667, 0.378], ["Si", 0.3333, 0.1667, 0.378], ["Si", 0.5, 0.5, 0.378], ["Si", 0.6667, 0.8333, 0.378], ["Si", 0.5, 1.0, 0.378], ["Si", 0.6667, 0.3333, 0.378], ["Si", 0.8333, 0.6667, 0.378], ["Si", 0.8333, 0.1667, 0.378], ["C", 0.1667, 0.6667, 0.3643], ["C", 0.3333, 0.0, 0.3643], ["C", 0.1667, 0.1667, 0.3643], ["C", 0.3333, 0.5, 0.3643], ["C", 0.5, 0.8333, 0.3643], ["C", 0.5, 0.3333, 0.3643], ["C", 0.6667, 0.6667, 0.3643], ["C", 0.8333, 0.0, 0.3643], ["C", 0.6667, 0.1667, 0.3643], ["C", 0.8333, 0.5, 0.3643], ["C", 0.0, 0.8333, 0.3643], ["C", 0.0, 0.3333, 0.3643], ["H", 0.1667, 0.6667, 0.3409], ["H", 0.3333, 0.0, 0.3409], ["H", 0.1667, 0.1667, 0.3409], ["H", 0.3333, 0.5, 0.3409], ["H", 0.5, 0.8333, 0.3409], ["H", 0.5, 0.3333, 0.3409], ["H", 0.6667, 0.6667, 0.3409], ["H", 0.8333, 0.0, 0.3409], ["H", 0.6667, 0.1667, 0.3409], ["H", 0.8333, 0.5, 0.3409], ["H", 0.0, 0.8333, 0.3409], ["H", 0.0, 0.3333, 0.3409], ["Si", 0.0, 0.4963, 0.9996], ["Si", 0.1703, 0.8329, 0.999], ["Si", 0.0034, 0.0018, 0.9996], ["Si", 0.1662, 0.329, 0.9991], ["Si", 0.3365, 0.6649, 0.9993], ["Si", 0.3366, 0.1657, 0.0004], ["Si", 0.5024, 0.5006, 0.999], ["Si", 0.6709, 0.8383, 0.9998], ["Si", 0.5037, 0.9987, 0.001], ["Si", 0.6703, 0.3341, 0.9999], ["Si", 0.833, 0.6641, 0.9993], ["Si", 0.8383, 0.1681, 0.9998], ["C", 0.1683, 0.6652, 0.0124], ["C", 0.3359, 0.9987, 0.0141], ["C", 0.1702, 0.1658, 0.0138], ["C", 0.3344, 0.4972, 0.0126], ["C", 0.5015, 0.8319, 0.0139], ["C", 0.503, 0.3345, 0.0132], ["C", 0.6679, 0.6682, 0.0129], ["C", 0.8373, 0.0022, 0.0139], ["C", 0.6702, 0.1671, 0.0133], ["C", 0.8355, 0.5002, 0.0139], ["C", 0.0015, 0.8322, 0.012], ["C", 0.0025, 0.3326, 0.014], ["Si", 0.1669, 0.6664, 0.0543], ["Si", 0.3335, 0.9996, 0.055], ["Si", 0.1672, 0.1666, 0.0548], ["Si", 0.3335, 0.4993, 0.0544], ["Si", 0.5, 0.8329, 0.0549], ["Si", 0.5005, 0.3338, 0.0547], ["Si", 0.6667, 0.6669, 0.0545], ["Si", 0.8342, 0.0006, 0.0549], ["Si", 0.6675, 0.167, 0.0548], ["Si", 0.8337, 0.5001, 0.0548], ["Si", 0.0002, 0.833, 0.0542], ["Si", 0.0004, 0.333, 0.0548], ["C", 0.1667, 0.5, 0.0685], ["C", 0.3333, 0.8333, 0.0685], ["C", 0.1667, 1.0, 0.0685], ["C", 0.3333, 0.3333, 0.0685], ["C", 0.5, 0.6667, 0.0685], ["C", 0.5, 0.1667, 0.0685], ["C", 0.6667, 0.5, 0.0685], ["C", 0.8333, 0.8333, 0.0685], ["C", 0.6667, 1.0, 0.0685], ["C", 0.8333, 0.3333, 0.0685], ["C", 0.0, 0.6667, 0.0685], ["C", 0.0, 0.1667, 0.0685], ["Si", 0.1667, 0.5, 0.1098], ["Si", 0.3333, 0.8333, 0.1098], ["Si", 0.1667, 1.0, 0.1098], ["Si", 0.3333, 0.3333, 0.1098], ["Si", 0.5, 0.6667, 0.1098], ["Si", 0.5, 0.1667, 0.1098], ["Si", 0.6667, 0.5, 0.1098], ["Si", 0.8333, 0.8333, 0.1098], ["Si", 0.6667, 1.0, 0.1098], ["Si", 0.8333, 0.3333, 0.1098], ["Si", 0.0, 0.6667, 0.1098], ["Si", 0.0, 0.1667, 0.1098], ["C", 0.1667, 0.6667, 0.1236], ["C", 0.3333, 0.0, 0.1236], ["C", 0.1667, 0.1667, 0.1236], ["C", 0.3333, 0.5, 0.1236], ["C", 0.5, 0.8333, 0.1236], ["C", 0.5, 0.3333, 0.1236], ["C", 0.6667, 0.6667, 0.1236], ["C", 0.8333, 0.0, 0.1236], ["C", 0.6667, 0.1667, 0.1236], ["C", 0.8333, 0.5, 0.1236], ["C", 0.0, 0.8333, 0.1236], ["C", 0.0, 0.3333, 0.1236], ["Si", 0.1667, 0.6667, 0.1648], ["Si", 0.3333, 0.0, 0.1648], ["Si", 0.1667, 0.1667, 0.1648], ["Si", 0.3333, 0.5, 0.1648], ["Si", 0.5, 0.8333, 0.1648], ["Si", 0.5, 0.3333, 0.1648], ["Si", 0.6667, 0.6667, 0.1648], ["Si", 0.8333, 0.0, 0.1648], ["Si", 0.6667, 0.1667, 0.1648], ["Si", 0.8333, 0.5, 0.1648], ["Si", 0.0, 0.8333, 0.1648], ["Si", 0.0, 0.3333, 0.1648], ["C", 1.0, 0.5, 0.1784], ["C", 0.1667, 0.8333, 0.1784], ["C", 0.0, 0.0, 0.1784], ["C", 0.1667, 0.3333, 0.1784], ["C", 0.3333, 0.6667, 0.1784], ["C", 0.3333, 0.1667, 0.1784], ["C", 0.5, 0.5, 0.1784], ["C", 0.6667, 0.8333, 0.1784], ["C", 0.5, 1.0, 0.1784], ["C", 0.6667, 0.3333, 0.1784], ["C", 0.8333, 0.6667, 0.1784], ["C", 0.8333, 0.1667, 0.1784], ["Si", 1.0, 0.5, 0.2197], ["Si", 0.1667, 0.8333, 0.2197], ["Si", 0.0, 0.0, 0.2197], ["Si", 0.1667, 0.3333, 0.2197], ["Si", 0.3333, 0.6667, 0.2197], ["Si", 0.3333, 0.1667, 0.2197], ["Si", 0.5, 0.5, 0.2197], ["Si", 0.6667, 0.8333, 0.2197], ["Si", 0.5, 1.0, 0.2197], ["Si", 0.6667, 0.3333, 0.2197], ["Si", 0.8333, 0.6667, 0.2197], ["Si", 0.8333, 0.1667, 0.2197], ["C", 0.1667, 0.6667, 0.2334], ["C", 0.3333, 0.0, 0.2334], ["C", 0.1667, 0.1667, 0.2334], ["C", 0.3333, 0.5, 0.2334], ["C", 0.5, 0.8333, 0.2334], ["C", 0.5, 0.3333, 0.2334], ["C", 0.6667, 0.6667, 0.2334], ["C", 0.8333, 0.0, 0.2334], ["C", 0.6667, 0.1667, 0.2334], ["C", 0.8333, 0.5, 0.2334], ["C", 0.0, 0.8333, 0.2334], ["C", 0.0, 0.3333, 0.2334], ["H", 0.1667, 0.6667, 0.2568], ["H", 0.3333, 0.0, 0.2568], ["H", 0.1667, 0.1667, 0.2568], ["H", 0.3333, 0.5, 0.2568], ["H", 0.5, 0.8333, 0.2568], ["H", 0.5, 0.3333, 0.2568], ["H", 0.6667, 0.6667, 0.2568], ["H", 0.8333, 0.0, 0.2568], ["H", 0.6667, 0.1667, 0.2568], ["H", 0.8333, 0.5, 0.2568], ["H", 0.0, 0.8333, 0.2568], ["H", 0.0, 0.3333, 0.2568], ["O", 0.5933, 0.7625, 0.8453], ["Ti", 0.3874, 0.6438, 0.926], ["O", 0.5345, 0.8211, 0.9151], ["O", 0.5159, 0.0161, 0.634], ["Ti", 0.3499, 0.0035, 0.947], ["O", 0.9859, 0.4752, 0.9644], ["O", 0.5161, 0.5015, 0.9626], ["Ti", 0.5943, 0.5102, 0.7013], ["O", 0.6751, 0.8461, 0.6335], ["O", 0.9966, 0.9822, 0.6338], ["O", 0.2811, 0.6006, 0.8546], ["O", 0.6633, 0.6723, 0.6796], ["Ta", 0.4237, 0.757, 0.8303], ["O", 0.3477, 0.6598, 0.9639], ["Ti", 0.9964, 0.6799, 0.8255], ["O", 0.0439, 0.5852, 0.7963], ["O", 0.1378, 0.8316, 0.8417], ["Ti", 0.5645, 0.1773, 0.8918], ["O", 0.6401, 0.1454, 0.6854], ["O", 0.1908, 0.8216, 0.6839], ["O", 0.5139, 0.2956, 0.7449], ["O", 0.0073, 0.0173, 0.9642], ["Ti", 0.5262, 0.899, 0.7575], ["Ti", 0.3362, 0.2802, 0.8939], ["O", 0.5045, 0.9983, 0.9648], ["O", 0.5314, 0.8866, 0.7957], ["O", 0.6931, 0.6025, 0.9053], ["Ta", 0.3984, 0.131, 0.7723], ["O", 0.6427, 0.3179, 0.6328], ["O", 0.9895, 0.3067, 0.8555], ["O", 0.5364, 0.3239, 0.6864], ["Ti", 0.8788, 0.3404, 0.9361], ["O", 0.5057, 0.0591, 0.7486], ["O", 0.2253, 0.6116, 0.9084], ["O", 0.2264, 0.4325, 0.752], ["O", 0.9972, 0.5593, 0.6846], ["Ti", 0.8452, 0.8305, 0.6583], ["O", 0.1648, 0.0862, 0.8289], ["O", 0.9068, 0.7683, 0.8022], ["O", 0.6916, 0.1718, 0.9189], ["O", 0.2796, 0.9523, 0.7915], ["Ta", 0.6642, 0.493, 0.9395], ["O", 0.9351, 0.5307, 0.8541], ["O", 0.0132, 0.3285, 0.9147], ["O", 0.0317, 0.5169, 0.745], ["O", 0.5113, 0.3171, 0.9135], ["O", 0.2594, 0.574, 0.6775], ["Ti", 0.6228, 0.2588, 0.7213], ["Ta", 0.1896, 0.3432, 0.6765], ["O", 0.0736, 0.256, 0.799], ["Ti", 0.8142, 0.3104, 0.8471], ["O", 0.3449, 0.1549, 0.9647], ["Ti", 0.9333, 0.4262, 0.7118], ["Ti", 0.7949, 0.5412, 0.881], ["O", 0.1682, 0.3409, 0.6354], ["O", 0.4849, 0.5362, 0.633], ["O", 0.6734, 0.3702, 0.8659], ["O", 0.8284, 0.4703, 0.9162], ["Ti", 0.5021, 0.1882, 0.6594], ["O", 0.6786, 0.3441, 0.9641], ["Ti", 0.1794, 0.9815, 0.6673], ["Ta", 0.3098, 0.0257, 0.8335], ["O", 0.8525, 0.0277, 0.918], ["Ti", 0.1329, 0.2437, 0.7616], ["O", 0.169, 0.8353, 0.6326], ["Ta", 0.666, 0.0105, 0.6622], ["Ta", 0.7765, 0.8043, 0.8295], ["O", 0.3343, 0.1497, 0.6342], ["Ti", 0.2178, 0.5904, 0.7665], ["Ti", 0.8764, 0.4232, 0.776], ["O", 0.1508, 0.3087, 0.9639], ["O", 0.8367, 0.6897, 0.6333], ["O", 0.7905, 0.2865, 0.7427], ["O", 0.8084, 0.1435, 0.6336], ["O", 0.3184, 0.6241, 0.7999], ["O", 0.7708, 0.5096, 0.7761], ["O", 0.8424, 0.1725, 0.9634], ["O", 0.6774, 0.8623, 0.9648], ["O", 0.1901, 0.8466, 0.9631], ["Ti", 0.0318, 0.1567, 0.9376], ["O", 0.4008, 0.4667, 0.6888], ["O", 0.6685, 0.1446, 0.8619], ["O", 0.1688, 0.1652, 0.6816], ["O", 0.8112, 0.3027, 0.8076], ["O", 0.7558, 0.4531, 0.7117], ["O", 0.6886, 0.9163, 0.7384], ["O", 0.8836, 0.0029, 0.8372], ["O", 0.8112, 0.6419, 0.9637], ["O", 0.3515, 0.0682, 0.684], ["O", 0.4044, 0.9134, 0.8434], ["Ti", 0.6841, 0.9811, 0.9341], ["O", 0.5171, 0.8289, 0.6772], ["O", 0.8891, 0.824, 0.742], ["O", 0.0245, 0.3278, 0.6951], ["O", 0.1784, 0.1626, 0.9136], ["O", 0.6107, 0.5853, 0.7383], ["O", 0.3517, 0.7432, 0.7467], ["O", 0.4636, 0.1985, 0.8095], ["O", 0.0269, 0.5309, 0.6317], ["O", 0.9823, 0.1275, 0.7381], ["O", 0.2431, 0.1619, 0.7627], ["Ta", 0.1613, 0.6697, 0.6605], ["O", 0.8096, 0.9824, 0.6824], ["Ti", 0.1843, 0.4633, 0.8823], ["Ti", 0.858, 0.9583, 0.7217], ["Ti", 0.4599, 0.646, 0.6629], ["O", 0.6623, 0.728, 0.7934], ["O", 0.3366, 0.6893, 0.6321], ["O", 0.2245, 0.3096, 0.8623], ["O", 0.8304, 0.7007, 0.8541], ["Ta", 0.0652, 0.1879, 0.8365], ["O", 0.9806, 0.8778, 0.6851], ["Ta", 0.758, 0.6758, 0.766], ["O", 0.3795, 0.1589, 0.8669], ["O", 0.4035, 0.02, 0.9098], ["O", 0.35, 0.4682, 0.9039]]}, "structure_after_r2scan": {"lattice_angstrom": [[9.228, 5.328, 0.0], [-9.228, 5.328, 0.0], [0.0, 0.0, 45.849]], "sites_fractional": [["Si", 0.9995, 0.5041, 0.5972], ["Si", 0.1658, 0.8349, 0.5971], ["Si", 0.9983, 0.9985, 0.598], ["Si", 0.1651, 0.3347, 0.5981], ["Si", 0.3305, 0.6707, 0.5969], ["Si", 0.3334, 0.168, 0.5978], ["Si", 0.4965, 0.5091, 0.5984], ["Si", 0.668, 0.8374, 0.5971], ["Si", 0.5014, 0.0046, 0.5977], ["Si", 0.663, 0.3346, 0.5976], ["Si", 0.8319, 0.6699, 0.598], ["Si", 0.8291, 0.1656, 0.5981], ["C", 0.1656, 0.6696, 0.5831], ["C", 0.3336, 0.0016, 0.5841], ["C", 0.1655, 0.1674, 0.5851], ["C", 0.3286, 0.502, 0.5839], ["C", 0.5003, 0.8364, 0.5844], ["C", 0.4973, 0.339, 0.5848], ["C", 0.666, 0.6697, 0.584], ["C", 0.8343, 0.0025, 0.5839], ["C", 0.6661, 0.1694, 0.5835], ["C", 0.8311, 0.5019, 0.5848], ["C", 0.9997, 0.8342, 0.5837], ["C", 0.9976, 0.3339, 0.5853], ["Si", 0.1665, 0.6673, 0.5424], ["Si", 0.3335, 0.0001, 0.5429], ["Si", 0.1664, 0.1666, 0.5432], ["Si", 0.3323, 0.5, 0.5429], ["Si", 0.5002, 0.834, 0.5429], ["Si", 0.4993, 0.3346, 0.5433], ["Si", 0.6665, 0.667, 0.5429], ["Si", 0.8336, 0.0003, 0.5428], ["Si", 0.6666, 0.167, 0.5428], ["Si", 0.8327, 0.5004, 0.5431], ["Si", 0.9998, 0.8332, 0.5428], ["Si", 0.9994, 0.3331, 0.5433], ["C", 0.1667, 0.5, 0.5292], ["C", 0.3333, 0.8333, 0.5292], ["C", 0.1667, 1.0, 0.5292], ["C", 0.3333, 0.3333, 0.5292], ["C", 0.5, 0.6667, 0.5292], ["C", 0.5, 0.1667, 0.5292], ["C", 0.6667, 0.5, 0.5292], ["C", 0.8333, 0.8333, 0.5292], ["C", 0.6667, 1.0, 0.5292], ["C", 0.8333, 0.3333, 0.5292], ["C", 0.0, 0.6667, 0.5292], ["C", 0.0, 0.1667, 0.5292], ["Si", 0.1667, 0.5, 0.4879], ["Si", 0.3333, 0.8333, 0.4879], ["Si", 0.1667, 1.0, 0.4879], ["Si", 0.3333, 0.3333, 0.4879], ["Si", 0.5, 0.6667, 0.4879], ["Si", 0.5, 0.1667, 0.4879], ["Si", 0.6667, 0.5, 0.4879], ["Si", 0.8333, 0.8333, 0.4879], ["Si", 0.6667, 1.0, 0.4879], ["Si", 0.8333, 0.3333, 0.4879], ["Si", 0.0, 0.6667, 0.4879], ["Si", 0.0, 0.1667, 0.4879], ["C", 0.1667, 0.6667, 0.4741], ["C", 0.3333, 0.0, 0.4741], ["C", 0.1667, 0.1667, 0.4741], ["C", 0.3333, 0.5, 0.4741], ["C", 0.5, 0.8333, 0.4741], ["C", 0.5, 0.3333, 0.4741], ["C", 0.6667, 0.6667, 0.4741], ["C", 0.8333, 0.0, 0.4741], ["C", 0.6667, 0.1667, 0.4741], ["C", 0.8333, 0.5, 0.4741], ["C", 0.0, 0.8333, 0.4741], ["C", 0.0, 0.3333, 0.4741], ["Si", 0.1667, 0.6667, 0.4329], ["Si", 0.3333, 0.0, 0.4329], ["Si", 0.1667, 0.1667, 0.4329], ["Si", 0.3333, 0.5, 0.4329], ["Si", 0.5, 0.8333, 0.4329], ["Si", 0.5, 0.3333, 0.4329], ["Si", 0.6667, 0.6667, 0.4329], ["Si", 0.8333, 0.0, 0.4329], ["Si", 0.6667, 0.1667, 0.4329], ["Si", 0.8333, 0.5, 0.4329], ["Si", 0.0, 0.8333, 0.4329], ["Si", 0.0, 0.3333, 0.4329], ["C", 1.0, 0.5, 0.4193], ["C", 0.1667, 0.8333, 0.4193], ["C", 0.0, 0.0, 0.4193], ["C", 0.1667, 0.3333, 0.4193], ["C", 0.3333, 0.6667, 0.4193], ["C", 0.3333, 0.1667, 0.4193], ["C", 0.5, 0.5, 0.4193], ["C", 0.6667, 0.8333, 0.4193], ["C", 0.5, 1.0, 0.4193], ["C", 0.6667, 0.3333, 0.4193], ["C", 0.8333, 0.6667, 0.4193], ["C", 0.8333, 0.1667, 0.4193], ["Si", 1.0, 0.5, 0.378], ["Si", 0.1667, 0.8333, 0.378], ["Si", 0.0, 0.0, 0.378], ["Si", 0.1667, 0.3333, 0.378], ["Si", 0.3333, 0.6667, 0.378], ["Si", 0.3333, 0.1667, 0.378], ["Si", 0.5, 0.5, 0.378], ["Si", 0.6667, 0.8333, 0.378], ["Si", 0.5, 1.0, 0.378], ["Si", 0.6667, 0.3333, 0.378], ["Si", 0.8333, 0.6667, 0.378], ["Si", 0.8333, 0.1667, 0.378], ["C", 0.1667, 0.6667, 0.3643], ["C", 0.3333, 0.0, 0.3643], ["C", 0.1667, 0.1667, 0.3643], ["C", 0.3333, 0.5, 0.3643], ["C", 0.5, 0.8333, 0.3643], ["C", 0.5, 0.3333, 0.3643], ["C", 0.6667, 0.6667, 0.3643], ["C", 0.8333, 0.0, 0.3643], ["C", 0.6667, 0.1667, 0.3643], ["C", 0.8333, 0.5, 0.3643], ["C", 0.0, 0.8333, 0.3643], ["C", 0.0, 0.3333, 0.3643], ["H", 0.1667, 0.6667, 0.3409], ["H", 0.3333, 0.0, 0.3409], ["H", 0.1667, 0.1667, 0.3409], ["H", 0.3333, 0.5, 0.3409], ["H", 0.5, 0.8333, 0.3409], ["H", 0.5, 0.3333, 0.3409], ["H", 0.6667, 0.6667, 0.3409], ["H", 0.8333, 0.0, 0.3409], ["H", 0.6667, 0.1667, 0.3409], ["H", 0.8333, 0.5, 0.3409], ["H", 0.0, 0.8333, 0.3409], ["H", 0.0, 0.3333, 0.3409], ["Si", 0.9976, 0.4944, 0.9997], ["Si", 0.1679, 0.8309, 0.9992], ["Si", 0.0007, 0.9995, 0.0], ["Si", 0.1635, 0.3269, 0.9992], ["Si", 0.3343, 0.6629, 0.9995], ["Si", 0.3345, 0.1637, 0.0007], ["Si", 0.4994, 0.4978, 0.9998], ["Si", 0.6683, 0.836, 0.0001], ["Si", 0.5014, 0.9967, 0.0013], ["Si", 0.6678, 0.3319, 0.0004], ["Si", 0.8301, 0.6618, 0.9996], ["Si", 0.8355, 0.1661, 0.0002], ["C", 0.1662, 0.6633, 0.0123], ["C", 0.3339, 0.9969, 0.0142], ["C", 0.1681, 0.1641, 0.0138], ["C", 0.3318, 0.4953, 0.0127], ["C", 0.4993, 0.83, 0.014], ["C", 0.5008, 0.3322, 0.0136], ["C", 0.6658, 0.6665, 0.0131], ["C", 0.8352, 0.0003, 0.014], ["C", 0.6679, 0.1652, 0.0135], ["C", 0.8337, 0.4985, 0.014], ["C", 0.9992, 0.8301, 0.012], ["C", 0.0005, 0.3311, 0.014], ["Si", 0.1665, 0.666, 0.0543], ["Si", 0.3332, 0.9992, 0.0551], ["Si", 0.1669, 0.1664, 0.0548], ["Si", 0.3328, 0.4988, 0.0544], ["Si", 0.4996, 0.8325, 0.055], ["Si", 0.5, 0.3332, 0.0548], ["Si", 0.6663, 0.6667, 0.0546], ["Si", 0.8338, 0.0004, 0.0549], ["Si", 0.6671, 0.1666, 0.0549], ["Si", 0.8334, 0.4998, 0.0549], ["Si", 0.9998, 0.8326, 0.0543], ["Si", 0.0, 0.3328, 0.0549], ["C", 0.1667, 0.5, 0.0685], ["C", 0.3333, 0.8333, 0.0685], ["C", 0.1667, 1.0, 0.0685], ["C", 0.3333, 0.3333, 0.0685], ["C", 0.5, 0.6667, 0.0685], ["C", 0.5, 0.1667, 0.0685], ["C", 0.6667, 0.5, 0.0685], ["C", 0.8333, 0.8333, 0.0685], ["C", 0.6667, 1.0, 0.0685], ["C", 0.8333, 0.3333, 0.0685], ["C", 0.0, 0.6667, 0.0685], ["C", 0.0, 0.1667, 0.0685], ["Si", 0.1667, 0.5, 0.1098], ["Si", 0.3333, 0.8333, 0.1098], ["Si", 0.1667, 1.0, 0.1098], ["Si", 0.3333, 0.3333, 0.1098], ["Si", 0.5, 0.6667, 0.1098], ["Si", 0.5, 0.1667, 0.1098], ["Si", 0.6667, 0.5, 0.1098], ["Si", 0.8333, 0.8333, 0.1098], ["Si", 0.6667, 1.0, 0.1098], ["Si", 0.8333, 0.3333, 0.1098], ["Si", 0.0, 0.6667, 0.1098], ["Si", 0.0, 0.1667, 0.1098], ["C", 0.1667, 0.6667, 0.1236], ["C", 0.3333, 0.0, 0.1236], ["C", 0.1667, 0.1667, 0.1236], ["C", 0.3333, 0.5, 0.1236], ["C", 0.5, 0.8333, 0.1236], ["C", 0.5, 0.3333, 0.1236], ["C", 0.6667, 0.6667, 0.1236], ["C", 0.8333, 0.0, 0.1236], ["C", 0.6667, 0.1667, 0.1236], ["C", 0.8333, 0.5, 0.1236], ["C", 0.0, 0.8333, 0.1236], ["C", 0.0, 0.3333, 0.1236], ["Si", 0.1667, 0.6667, 0.1648], ["Si", 0.3333, 0.0, 0.1648], ["Si", 0.1667, 0.1667, 0.1648], ["Si", 0.3333, 0.5, 0.1648], ["Si", 0.5, 0.8333, 0.1648], ["Si", 0.5, 0.3333, 0.1648], ["Si", 0.6667, 0.6667, 0.1648], ["Si", 0.8333, 0.0, 0.1648], ["Si", 0.6667, 0.1667, 0.1648], ["Si", 0.8333, 0.5, 0.1648], ["Si", 0.0, 0.8333, 0.1648], ["Si", 0.0, 0.3333, 0.1648], ["C", 1.0, 0.5, 0.1784], ["C", 0.1667, 0.8333, 0.1784], ["C", 0.0, 0.0, 0.1784], ["C", 0.1667, 0.3333, 0.1784], ["C", 0.3333, 0.6667, 0.1784], ["C", 0.3333, 0.1667, 0.1784], ["C", 0.5, 0.5, 0.1784], ["C", 0.6667, 0.8333, 0.1784], ["C", 0.5, 1.0, 0.1784], ["C", 0.6667, 0.3333, 0.1784], ["C", 0.8333, 0.6667, 0.1784], ["C", 0.8333, 0.1667, 0.1784], ["Si", 1.0, 0.5, 0.2197], ["Si", 0.1667, 0.8333, 0.2197], ["Si", 0.0, 0.0, 0.2197], ["Si", 0.1667, 0.3333, 0.2197], ["Si", 0.3333, 0.6667, 0.2197], ["Si", 0.3333, 0.1667, 0.2197], ["Si", 0.5, 0.5, 0.2197], ["Si", 0.6667, 0.8333, 0.2197], ["Si", 0.5, 1.0, 0.2197], ["Si", 0.6667, 0.3333, 0.2197], ["Si", 0.8333, 0.6667, 0.2197], ["Si", 0.8333, 0.1667, 0.2197], ["C", 0.1667, 0.6667, 0.2334], ["C", 0.3333, 0.0, 0.2334], ["C", 0.1667, 0.1667, 0.2334], ["C", 0.3333, 0.5, 0.2334], ["C", 0.5, 0.8333, 0.2334], ["C", 0.5, 0.3333, 0.2334], ["C", 0.6667, 0.6667, 0.2334], ["C", 0.8333, 0.0, 0.2334], ["C", 0.6667, 0.1667, 0.2334], ["C", 0.8333, 0.5, 0.2334], ["C", 0.0, 0.8333, 0.2334], ["C", 0.0, 0.3333, 0.2334], ["H", 0.1667, 0.6667, 0.2568], ["H", 0.3333, 0.0, 0.2568], ["H", 0.1667, 0.1667, 0.2568], ["H", 0.3333, 0.5, 0.2568], ["H", 0.5, 0.8333, 0.2568], ["H", 0.5, 0.3333, 0.2568], ["H", 0.6667, 0.6667, 0.2568], ["H", 0.8333, 0.0, 0.2568], ["H", 0.6667, 0.1667, 0.2568], ["H", 0.8333, 0.5, 0.2568], ["H", 0.0, 0.8333, 0.2568], ["H", 0.0, 0.3333, 0.2568], ["O", 0.5757, 0.742, 0.8457], ["Ti", 0.3778, 0.6383, 0.926], ["O", 0.5261, 0.815, 0.9153], ["O", 0.515, 0.0185, 0.6339], ["Ti", 0.3456, 0.0001, 0.9473], ["O", 0.9803, 0.4711, 0.9644], ["O", 0.5098, 0.4946, 0.9634], ["Ti", 0.5894, 0.52, 0.702], ["O", 0.6762, 0.8484, 0.6334], ["O", 0.9908, 0.9789, 0.6337], ["O", 0.2639, 0.5847, 0.8549], ["O", 0.6548, 0.6813, 0.68], ["Ta", 0.4094, 0.7421, 0.8314], ["O", 0.3434, 0.6568, 0.964], ["Ti", 0.9773, 0.6837, 0.8297], ["O", 0.0192, 0.59, 0.8008], ["O", 0.1222, 0.8352, 0.8457], ["Ti", 0.5571, 0.1727, 0.8926], ["O", 0.6457, 0.155, 0.6847], ["O", 0.1539, 0.7944, 0.6855], ["O", 0.5302, 0.2617, 0.7457], ["O", 0.002, 0.0123, 0.9645], ["Ti", 0.5504, 0.8726, 0.7603], ["Ti", 0.3268, 0.2717, 0.8943], ["O", 0.5012, 0.9953, 0.9649], ["O", 0.5245, 0.874, 0.7995], ["O", 0.6815, 0.5958, 0.9063], ["Ta", 0.4105, 0.0963, 0.7731], ["O", 0.6426, 0.3195, 0.6327], ["O", 0.9808, 0.3, 0.854], ["O", 0.5293, 0.3209, 0.6865], ["Ti", 0.8707, 0.3359, 0.9367], ["O", 0.5015, 0.0074, 0.7516], ["O", 0.215, 0.605, 0.9086], ["O", 0.2623, 0.3933, 0.7498], ["O", 0.988, 0.522, 0.6878], ["Ti", 0.8349, 0.8298, 0.6568], ["O", 0.1656, 0.0869, 0.8279], ["O", 0.8907, 0.7611, 0.8026], ["O", 0.6831, 0.1653, 0.9195], ["O", 0.2697, 0.9309, 0.7943], ["Ta", 0.658, 0.4886, 0.9406], ["O", 0.9256, 0.5264, 0.857], ["O", 0.0043, 0.3233, 0.9146], ["O", 0.0741, 0.5049, 0.7515], ["O", 0.5026, 0.3089, 0.9139], ["O", 0.2498, 0.5647, 0.6788], ["Ti", 0.6485, 0.2953, 0.7163], ["Ta", 0.2009, 0.3265, 0.6744], ["O", 0.0805, 0.2502, 0.7973], ["Ti", 0.8087, 0.309, 0.8468], ["O", 0.343, 0.1523, 0.965], ["Ti", 0.9871, 0.4123, 0.7158], ["Ti", 0.779, 0.5327, 0.8814], ["O", 0.167, 0.3336, 0.6344], ["O", 0.4827, 0.5396, 0.633], ["O", 0.6597, 0.3638, 0.8657], ["O", 0.8159, 0.4614, 0.9163], ["Ti", 0.4999, 0.189, 0.6578], ["O", 0.6745, 0.3393, 0.9644], ["Ti", 0.1756, 0.9642, 0.6673], ["Ta", 0.3027, 0.0145, 0.8344], ["O", 0.8455, 0.0236, 0.9187], ["Ti", 0.1496, 0.2115, 0.7625], ["O", 0.1665, 0.8296, 0.6334], ["Ta", 0.6666, 0.0152, 0.6622], ["Ta", 0.7613, 0.798, 0.8281], ["O", 0.3372, 0.1554, 0.6336], ["Ti", 0.2648, 0.5569, 0.763], ["Ti", 0.8947, 0.4393, 0.7785], ["O", 0.1454, 0.3049, 0.9639], ["O", 0.8313, 0.6871, 0.6336], ["O", 0.8187, 0.3155, 0.737], ["O", 0.8089, 0.1448, 0.6336], ["O", 0.3102, 0.601, 0.8001], ["O", 0.7674, 0.5032, 0.7743], ["O", 0.8382, 0.1695, 0.9636], ["O", 0.6733, 0.8583, 0.9651], ["O", 0.1869, 0.8436, 0.9633], ["Ti", 0.0258, 0.151, 0.9384], ["O", 0.3954, 0.4613, 0.6874], ["O", 0.666, 0.1448, 0.8619], ["O", 0.1809, 0.1505, 0.6802], ["O", 0.8093, 0.3028, 0.8066], ["O", 0.7408, 0.4937, 0.713], ["O", 0.7162, 0.9115, 0.7406], ["O", 0.8758, 0.9975, 0.8355], ["O", 0.8056, 0.6375, 0.964], ["O", 0.351, 0.0412, 0.6808], ["O", 0.3881, 0.8953, 0.8463], ["Ti", 0.6762, 0.9745, 0.9347], ["O", 0.5104, 0.831, 0.6758], ["O", 0.8886, 0.7992, 0.7408], ["O", 0.0428, 0.2976, 0.6976], ["O", 0.1726, 0.1541, 0.9147], ["O", 0.5823, 0.5787, 0.74], ["O", 0.3993, 0.7101, 0.7443], ["O", 0.4679, 0.1737, 0.8102], ["O", 0.0139, 0.5237, 0.6324], ["O", 0.0045, 0.106, 0.7377], ["O", 0.2561, 0.1273, 0.7617], ["Ta", 0.1461, 0.652, 0.661], ["O", 0.804, 0.9855, 0.6832], ["Ti", 0.1705, 0.4508, 0.8835], ["Ti", 0.8758, 0.944, 0.7193], ["Ti", 0.4509, 0.6472, 0.6625], ["O", 0.6546, 0.7306, 0.7912], ["O", 0.3242, 0.6814, 0.6328], ["O", 0.2099, 0.2967, 0.8635], ["O", 0.8111, 0.6892, 0.8534], ["Ta", 0.0591, 0.1807, 0.8352], ["O", 0.9633, 0.8768, 0.6865], ["Ta", 0.7462, 0.6633, 0.7642], ["O", 0.3703, 0.1513, 0.8676], ["O", 0.3991, 0.013, 0.91], ["O", 0.3384, 0.4605, 0.9046]]}, "definitions": "The barrier for holes is the channel's valence edge less the insulator's, and that for electrons is the insulator's conduction edge less the channel's. By our own rule, the glass's valence edge passes over one filled level for every 20 anions, which in oxides usually puts it 0.2 to 0.7 eV under the highest, and with nitrogen can put it further. Its conduction edge passes over up to as many empty levels that are spread over fewer than ten atoms.", "run_times": ["r²SCAN and HSE06 on the channel's crystal (8 atoms): 8 s on 16 vCPUs (Intel Xeon).", "melt, quench and vibrations of the glass with PET-MAD, 6 runs (104 atoms): 1,724 to 2,009 s each on 4 vCPUs (AMD EPYC).", "r²SCAN relaxation of the glass in the DFT code, 6 runs (104 atoms): 278 to 1,046 s each on 16 vCPUs (AMD EPYC, Intel Xeon).", "levels of the glass in the DFT code, once with HSE06 and twice with dielectric-dependent PBE0, 6 runs (104 atoms): 408 to 972 s each on 16 vCPUs (AMD EPYC, Intel Xeon).", "melt and quench of the insulator on the channel with PET-MAD, 10 runs (284 atoms): 1,342 to 14,908 s each on 16 vCPUs (AMD EPYC).", "r²SCAN relaxation of the stack in the DFT code, 10 runs (380 atoms): 251 to 681 s each on 16 vCPUs (AMD EPYC, Intel Xeon)."]}